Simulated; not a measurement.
{"formula": "CaYBiSe4", "space_group": "P2/m", "property": "spin–orbit splittings at the band edges", "method": {"name": "r²SCAN with spin–orbit coupling", "program": "dft", "known_error": "In our tests on 11 semiconductors with no atom heavier than tellurium, r²SCAN's split-off energies were typically 5% under the measured ones (in Carrier and Wei, arXiv:cond-mat/0403409), while its gaps are usually too narrow, and its spin splittings have had only one test against measurement (Sakano et al., arXiv:1205.3005)."}, "notes": ["The bands, and so the gap, were made self-consistent with spin–orbit coupling, with no atom moved.", "The crystal has an inversion, which with time reversal keeps every level twofold, so no band's spins are split.", "Coordinates of k are in the reciprocal axes of the conventional cell."], "caution": "The crystal's structure or ground state is in some doubt; see the notes after the results.", "structure": {"cell": {"a": 7.087, "b": 4.145, "c": 7.121, "beta": 108.45}, "sites": [["Ca", "1a", 0, 0, 0], ["Y", "1g", 0.5, 0, 0.5], ["Bi", "1f", 0, 0.5, 0.5], ["Se", "2m", 0.2541, 0, 0.7457], ["Se", "2n", 0.262, 0.5, 0.2529]], "relaxed_in": "r²SCAN+rVV10", "starting_structure": "a calculated one, made by putting other elements into a structure from the Materials Project or the Crystallography Open Database and relaxing it with the learned potential PET-OMat"}, "values": {"r²SCAN_gap_without_the_coupling_eV": 1.31, "r²SCAN_gap_with_the_coupling_eV": 1.27, "valence_top_at": "zone-boundary point k = (0, 0.5, 0)", "conduction_bottom_at": "Γ", "valence_spin_splitting_meV": 0, "valence_spin_splitting_coefficient_α_eV_Å": 0, "conduction_spin_splitting_meV": 0, "conduction_spin_splitting_coefficient_α_eV_Å": 0}, "ground_state": {"method": "r²SCAN+rVV10", "program": "dft", "energy_above_hull_meV_per_atom": 26, "magnetic_order": "none"}, "notes_on_the_results": {"notes": ["Without the coupling, neither edge is a threefold level that lies clear of the other bands, so no split-off energy is given.", "The remaining notes are on the crystal's structure and ground state.", "Spin–orbit coupling narrows the gap in r²SCAN+rVV10 little, if at all. In our tests on such compounds of Pb, Bi or Po, that gap was typically 20 to 30% narrower than HSE06's, which may itself be too wide."]}, "run_times": {"this_property": ["r²SCAN single point, 2 runs (7 atoms): 10 s (54 k-points) and 16 s (210 k-points) on 4 vCPUs (AMD EPYC).", "r²SCAN single point with band energies, 2 runs (7 atoms, 54 k-points): 11 s (bands at 34 k-points) and 23 s (bands at 115 k-points) on 4 vCPUs (AMD EPYC).", "r²SCAN+SOC single point with band energies (7 atoms, 54 k-points, with a search for the band edges over many further k-points): 11 s on 16 vCPUs (AMD EPYC).", "Together these used 6.9 vCPU-minutes."]}}